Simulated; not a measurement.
{"subject": "A step of wet etching: the In–O bond of In(OH)₂(H₂O)–OGa(OH)₂(H₂O), attacked in water by HCl, with 3 further water molecules", "context": "The cluster is a free molecule that stands for one site of an oxide of In, Ga, Zn or Sn, such as IGZO or ITO, with no lattice to hold it. A metal starts with at most four neighbours here, fewer than it has in many solids, and so may react far more easily than its film. Its levels include its uptake of water, which is taken to be fast, so they aren't like for like with a nonmetal's. It can take up only the case's own few waters, which it shares with any second metal, so it may still have too few. The etchant is met in hydrochloric acid and the SC-2 clean. Clusters and etchants are crossed systematically, so this needn't be a workable etch, and one step's rate isn't a film's etch rate.", "cluster_smiles": "[OH][Ga]([OH])(<-[OH2])[O:2][In:1]([OH])([OH])<-[OH2]", "etchant_smiles": "[ClH:3]", "numbered_atoms": "1 is the centre, 2 leaves it, and 3 or an atom like it attacks. Protons on N, O, S and halogens are free to move, so the names are of the starting forms.", "total_charge": 0, "method": {"search": "A learned potential (OrbMol-v2), with a correction for the solvent that we fitted to DFT, searched at random for the complexes, intermediates and saddles, with protons passing directly or by way of the other molecules. It kept only paths on which the named etchant breaks the named bond, though a water may bind the centre too, and which leave the cluster's other bonds whole. So an attack by another of the molecules, on another bond or on a capping group may be faster. It also left out structures with a further bridge to a metal, which can be much lower. Most of that search ran on a quicker network that we taught to copy the potential, which then refined the lowest. A second search tried more of the waters on each metal, and other ways of sharing them and their protons, at the minima and saddles of the likelier paths, and a third did so again at those that then seemed to decide the barrier. DFT converged those that seemed clearly lower, and ωB97M-V chose among them. B3LYP-D4 binds each of a metal's ligands about 10 kJ/mol more weakly than ωB97M-V. That, and its liking for H₃O⁺, were then allowed for in choosing those forms, the paths and the side wells. All structures are closed shells, so no path by way of radicals, or of the solid's own electrons and holes, was searched.", "structures_and_vibrations": "B3LYP-D4 in PySCF, in a C-PCM continuum of water with SMD's radii (but at least 2 Å for metals), then converged the lowest candidates, followed each saddle downhill to both its ends by relaxations in short steps, and gave the vibrations, by differences of its forces. Its basis is def2-SVP on H to F, and def2-TZVP on heavier atoms without the main groups' f functions, with diffuse functions on N, chalcogens and halogens. Every structure, vibration and energy here is from DFT or beyond. ", "energies": "Final energies are single points by PySCF, in the def2-TZVPD basis with density fitting, in SMD's continuum of water at 25 °C, with SMD18's radii for Br and I and at least 2 Å for each metal. Elements past Kr have def2's scalar-relativistic core potentials, and there is no other relativity, no spin–orbit coupling and no counterpoise correction. The second continuum is C-PCM, with 1.2 times the van der Waals radii (1.32 Å for H, and at least 2.4 Å for metals) and no surface tensions. The values in a vacuum are on the same structures. There most ions with two or more negative charges don't bind their last electrons, which only the basis holds in. CCSD(T) is a composite estimate of its basis limit in a vacuum, with ωB97M-V's solvation energy added: Hartree–Fock in quadruple zeta, MP2's correlation extrapolated from triple and quadruple zeta (both by PySCF), and Psi4's DLPNO-CCSD(T) less its local MP2 in triple zeta, with its normal cut-offs, but for a tight one on pairs and looser ones on triples. The bases are jun-cc-pV(n+d)Z for H, B to F and Al to Cl, cc-pwCVnZ for the d block, and aug-cc-pwCVnZ less its highest diffuse shell for the heavier p block, with core potentials from Cu on. The d block's outer cores and the heavier p block's d shells are correlated, and other cores are frozen. On 14 small reactions of ours, the local approximation was 0.014 eV (0.6% of their mean size) from canonical CCSD(T) on average, and at most 0.04 eV (3%), and bound every complex a little too weakly.", "charges_and_bond_orders": "Charges, Wiberg's bond orders (both in intrinsic atomic orbitals) and frontier levels are ωB97M-V's in SMD. Atoms are numbered by their lines in that point's own structure, and angles are in degrees.", "free_energies": "A free energy adds to each method's energy the zero-point and thermal terms of a rigid rotor and harmonic oscillator, with Grimme's free-rotor entropy for soft modes, at 1 mol/L. Each state is the lowest arrangement that was found for it, with no symmetry number or entropy of conformers, so values are for one bond. Changes of conformer and of hydrogen bonds, the moves of protons away from an intermediate's centre or within the reactants' and products' complexes, and a metal's uptake of water are all taken to be fast.", "barriers_and_rates": "The barrier is the largest rise in free energy along the path, from the separate reactants, their complex, or any intermediate that is reached before that rise's top. B3LYP-D4, with estimated thermal terms, judges which minima off the path are so reached. But where such a minimum seemed deep enough to raise the barrier, and its way in lay within about 30 kJ/mol of that top, ωB97M-V at 25 °C settles it for all methods. Every method's barrier is along the path that is lowest by ωB97M-V, which needn't be its own lowest. Rates are Eyring's, with no tunnelling or recrossing. The continuum is that of pure water at 25 °C at every temperature, which is a rough stand-in for a hot or concentrated bath, and its own entropy is counted in the energy. Bringing molecules together costs a gas's entropy here, so a barrier from the separate reactants probably grows too fast with temperature, by roughly 15 kJ/mol in 100 K, and these rates give no reliable activation energy."}, "known_errors": "These calculations missed their check against measurements, in every method. On 31 measured rates of molecules in water, ωB97M-V's barriers are 13 kJ/mol (17%) off on average, which is over a hundredfold in rate. It orders 49 of 53 clearly different pairs of molecules' rates rightly, but its differences are about as far off as the measured ones are large. Against 19 etch rates of Si, Ge and their compounds, each taken as one site's barrier, it's 27 kJ/mol (30%) off, and orders only 16 of 21 clear pairs rightly, so it doesn't predict selectivities. Its 22 activation energies are 30 kJ/mol (51%) too low on average. No molecule tested an oxidation, fluoride's attack on Si, or any bond of Si or Ge but Si–O, and nothing tested HfO₂, ZrO₂, a low-k film or any III–V compound but AlN. For metals, ωB97M-V's barriers are 15 kJ/mol (29%) too low on average for eight exchanges on dissolved Al and Ga. Against nine etch rates of metals' oxides they are 44 (54%) too low, and order only 8 of 14 clear pairs rightly. In our own tests, three new searches in place of the one, with an earlier and less thorough way of following them up, moved 102 barriers by 4 kJ/mol (6%) on average, 13 of them by over 10, and by at most 26. Converging and vibrating the structures again in a triple-zeta basis on every atom moved 21 smaller cases' barriers by 1.2 kJ/mol (1.4%) on average, and by at most 4. The forces leave out the grid's response. Adding it, on a finer grid, moved 34 structures' free energies by 0.3 kJ/mol on average (0.4% of a typical barrier), and by at most 3.", "separate_reactants": {"about": "The zero of every level is the cluster alone at 1 mol/L, and the etchant together with its waters at 1 mol/L, each in the continuum. That leaves out the coming together of Cl⁻ and H₃O⁺ from a dilute bath, whose free energy is +22 kJ/mol by ωB97M-V at 1 mol/L, from three waters round each. The cluster's form has OH(Ga) and OH(Ga)(In) in place of the named form's O(Ga)(In) and OH₂(Ga), since none was found that is clearly lower by ωB97M-V. Its metal has taken up no more water there, so the other levels include any that it then binds.", "cluster": {"centre": "In6", "centre's_charge": 1.69, "centre's_neighbours": [{"atoms": "In6–O5", "group": "OH(Ga), which leaves", "length_ang": 2.148, "bond_order": 0.37, "charge": -0.87, "hydrogen_bonds_accepted": 0}, {"atoms": "In6–O7", "group": "OH", "length_ang": 2.02, "bond_order": 0.67, "charge": -0.96, "hydrogen_bonds_accepted": 0, "angle_from_the_leaving_atom": 115}, {"atoms": "In6–O8", "group": "OH", "length_ang": 2.031, "bond_order": 0.64, "charge": -1.0, "hydrogen_bonds_accepted": 0, "angle_from_the_leaving_atom": 100}, {"atoms": "In6–O9", "group": "OH₂", "length_ang": 2.21, "bond_order": 0.32, "charge": -0.75, "hydrogen_bonds_accepted": 0, "angle_from_the_leaving_atom": 90}], "highest_filled_eV": -10.788, "lowest_empty_eV": -0.016}, "etchant_with_its_waters": {"molecules": "Cl⁻ + H₃O⁺ + 2 H₂O", "highest_filled_eV": -9.665}}, "mechanism": "binding first: the metal takes a new group, beside its waters or in place of one, and the bond breaks afterwards", "lowest_path_found": [{"point": "the reactants' complex", "molecules": "GaInH₁₃O₉⁺ + Cl⁻ + H₂O", "free_energy_at_25_C_kJ_per_mol": {"ωB97M-V": -97.4, "PBE0-D3(BJ)": -83.5, "r²SCAN-D4": -95.4, "LC-ωPBE-D3(BJ)": -89.9, "ωB97M-V in C-PCM": -116.3}, "energy_without_thermal_terms_by_ωB97M-V_kJ_per_mol": -163.6, "centre": "In6", "centre's_charge": 1.6, "centre's_neighbours": [{"atoms": "In6–O5", "group": "OH(Ga), which leaves", "length_ang": 2.171, "bond_order": 0.35, "charge": -0.86, "hydrogen_bonds_accepted": 0}, {"atoms": "In6–O7", "group": "OH₂", "length_ang": 2.262, "bond_order": 0.29, "charge": -0.75, "hydrogen_bonds_accepted": 0, "angle_from_the_leaving_atom": 84}, {"atoms": "In6–O8", "group": "OH₂", "length_ang": 2.249, "bond_order": 0.29, "charge": -0.73, "hydrogen_bonds_accepted": 0, "angle_from_the_leaving_atom": 92}, {"atoms": "In6–O9", "group": "OH₂", "length_ang": 2.28, "bond_order": 0.28, "charge": -0.73, "hydrogen_bonds_accepted": 0, "angle_from_the_leaving_atom": 82}, {"atoms": "In6–O11", "group": "OH₂", "length_ang": 2.258, "bond_order": 0.29, "charge": -0.74, "hydrogen_bonds_accepted": 0, "angle_from_the_leaving_atom": 81}, {"atoms": "In6–O13", "group": "OH", "length_ang": 2.056, "bond_order": 0.6, "charge": -0.99, "hydrogen_bonds_accepted": 0, "angle_from_the_leaving_atom": 175}]}, {"point": "saddle 1", "what": "Between the two ends of its descents, In6–Cl10 forms.", "unstable_mode_per_cm": "68i", "that_mode_mostly_changes": ["In6–Cl10"], "free_energy_at_25_C_kJ_per_mol": {"ωB97M-V": -73.5, "PBE0-D3(BJ)": -54.9, "r²SCAN-D4": -69.5, "LC-ωPBE-D3(BJ)": -61.5, "ωB97M-V in C-PCM": -97.9}, "energy_without_thermal_terms_by_ωB97M-V_kJ_per_mol": -140.6, "centre": "In6", "centre's_charge": 1.52, "centre's_neighbours": [{"atoms": "In6–O5", "group": "OH(Ga), which leaves", "length_ang": 2.146, "bond_order": 0.37, "charge": -0.85, "hydrogen_bonds_accepted": 0}, {"atoms": "In6–O7", "group": "OH₂", "length_ang": 2.285, "bond_order": 0.28, "charge": -0.75, "hydrogen_bonds_accepted": 0, "angle_from_the_leaving_atom": 89}, {"atoms": "In6–O8", "group": "OH₂", "length_ang": 2.376, "bond_order": 0.23, "charge": -0.73, "hydrogen_bonds_accepted": 0, "angle_from_the_leaving_atom": 87}, {"atoms": "In6–O9", "group": "OH₂", "length_ang": 2.321, "bond_order": 0.26, "charge": -0.74, "hydrogen_bonds_accepted": 0, "angle_from_the_leaving_atom": 86}, {"atoms": "In6–Cl10", "group": "Cl", "length_ang": 3.03, "bond_order": 0.27, "charge": -0.72, "hydrogen_bonds_accepted": 2, "angle_from_the_leaving_atom": 80}, {"atoms": "In6–O11", "group": "OH₂", "length_ang": 2.311, "bond_order": 0.26, "charge": -0.74, "hydrogen_bonds_accepted": 0, "angle_from_the_leaving_atom": 91}, {"atoms": "In6–O13", "group": "OH", "length_ang": 2.052, "bond_order": 0.6, "charge": -0.98, "hydrogen_bonds_accepted": 0, "angle_from_the_leaving_atom": 174}]}, {"point": "intermediate 1", "what": "an intermediate with the bond whole, and a new group other than water on the metal", "molecules": "GaInH₁₁O₈Cl + 2 H₂O", "free_energy_at_25_C_kJ_per_mol": {"ωB97M-V": -113.6, "PBE0-D3(BJ)": -101.6, "r²SCAN-D4": -112.4, "LC-ωPBE-D3(BJ)": -107.3, "ωB97M-V in C-PCM": -139.2}, "energy_without_thermal_terms_by_ωB97M-V_kJ_per_mol": -182.2, "centre": "In6", "centre's_charge": 1.46, "centre's_neighbours": [{"atoms": "In6–O5", "group": "OH(Ga), which leaves", "length_ang": 2.213, "bond_order": 0.31, "charge": -0.86, "hydrogen_bonds_accepted": 0}, {"atoms": "In6–O7", "group": "OH₂", "length_ang": 2.251, "bond_order": 0.3, "charge": -0.76, "hydrogen_bonds_accepted": 0, "angle_from_the_leaving_atom": 87}, {"atoms": "In6–O8", "group": "OH₂", "length_ang": 2.268, "bond_order": 0.28, "charge": -0.74, "hydrogen_bonds_accepted": 0, "angle_from_the_leaving_atom": 82}, {"atoms": "In6–O9", "group": "OH₂", "length_ang": 2.285, "bond_order": 0.27, "charge": -0.73, "hydrogen_bonds_accepted": 0, "angle_from_the_leaving_atom": 88}, {"atoms": "In6–Cl10", "group": "Cl", "length_ang": 2.473, "bond_order": 0.66, "charge": -0.56, "hydrogen_bonds_accepted": 0, "angle_from_the_leaving_atom": 174}, {"atoms": "In6–O13", "group": "OH", "length_ang": 2.108, "bond_order": 0.49, "charge": -0.95, "hydrogen_bonds_accepted": 1, "angle_from_the_leaving_atom": 87}]}, {"point": "saddle 2", "what": "Between the two ends of its descents, In6–O5 breaks.", "unstable_mode_per_cm": "127i", "that_mode_mostly_changes": ["O5–In6"], "free_energy_at_25_C_kJ_per_mol": {"ωB97M-V": -76.7, "PBE0-D3(BJ)": -71.3, "r²SCAN-D4": -79.9, "LC-ωPBE-D3(BJ)": -73.7, "ωB97M-V in C-PCM": -97.0}, "energy_without_thermal_terms_by_ωB97M-V_kJ_per_mol": -144.2, "centre": "In6", "centre's_charge": 1.48, "centre's_neighbours": [{"atoms": "In6–O5", "group": "OH(Ga), which leaves", "length_ang": 2.946, "bond_order": 0.07, "charge": -0.88, "hydrogen_bonds_accepted": 1}, {"atoms": "In6–O8", "group": "OH₂", "length_ang": 2.181, "bond_order": 0.35, "charge": -0.74, "hydrogen_bonds_accepted": 0, "angle_from_the_leaving_atom": 78}, {"atoms": "In6–O9", "group": "OH", "length_ang": 2.083, "bond_order": 0.51, "charge": -0.93, "hydrogen_bonds_accepted": 2, "angle_from_the_leaving_atom": 64}, {"atoms": "In6–Cl10", "group": "Cl", "length_ang": 2.421, "bond_order": 0.72, "charge": -0.53, "hydrogen_bonds_accepted": 0, "angle_from_the_leaving_atom": 177}, {"atoms": "In6–O11", "group": "OH₂", "length_ang": 2.232, "bond_order": 0.31, "charge": -0.74, "hydrogen_bonds_accepted": 0, "angle_from_the_leaving_atom": 88}, {"atoms": "In6–O13", "group": "OH₂", "length_ang": 2.235, "bond_order": 0.32, "charge": -0.75, "hydrogen_bonds_accepted": 0, "angle_from_the_leaving_atom": 82}]}, {"point": "the products' complex", "molecules": "InH₉O₅Cl⁺ + GaH₄O₄⁻ + H₂O", "free_energy_at_25_C_kJ_per_mol": {"ωB97M-V": -94.7, "PBE0-D3(BJ)": -82.2, "r²SCAN-D4": -94.8, "LC-ωPBE-D3(BJ)": -87.3, "ωB97M-V in C-PCM": -111.9}, "energy_without_thermal_terms_by_ωB97M-V_kJ_per_mol": -162.3, "centre": "In6", "centre's_charge": 1.46, "centre's_neighbours": [{"atoms": "In6–O5", "group": "OH(Ga), which leaves", "length_ang": 4.175, "bond_order": 0, "charge": -0.88, "hydrogen_bonds_accepted": 1}, {"atoms": "In6–O8", "group": "OH₂", "length_ang": 2.246, "bond_order": 0.29, "charge": -0.75, "hydrogen_bonds_accepted": 0}, {"atoms": "In6–O9", "group": "OH₂", "length_ang": 2.273, "bond_order": 0.27, "charge": -0.74, "hydrogen_bonds_accepted": 0}, {"atoms": "In6–Cl10", "group": "Cl", "length_ang": 2.48, "bond_order": 0.65, "charge": -0.57, "hydrogen_bonds_accepted": 0}, {"atoms": "In6–O11", "group": "OH₂", "length_ang": 2.22, "bond_order": 0.33, "charge": -0.75, "hydrogen_bonds_accepted": 0}, {"atoms": "In6–O12", "group": "OH", "length_ang": 2.085, "bond_order": 0.55, "charge": -1.01, "hydrogen_bonds_accepted": 0}, {"atoms": "In6–O13", "group": "OH₂", "length_ang": 2.313, "bond_order": 0.25, "charge": -0.73, "hydrogen_bonds_accepted": 0}]}], "barrier": {"at_25_C_kJ_per_mol": {"ωB97M-V": 36.9, "PBE0-D3(BJ)": 30.3, "r²SCAN-D4": 32.6, "LC-ωPBE-D3(BJ)": 33.6, "ωB97M-V in C-PCM": 42.2}, "range_over_the_methods_kJ_per_mol": 11.9, "that_range_as_percent_of_ωB97M-V's_barrier": 32, "by_ωB97M-V_it_runs": "from intermediate 1 to saddle 2", "its_parts_by_ωB97M-V_kJ_per_mol": {"energy_in_a_vacuum": 10.0, "the_continuum": 28.0, "zero_point_energy": -3.0, "thermal_enthalpy": -2.7, "minus_T_times_entropy": 4.5}, "the_same_rise_by_the_structures'_B3LYP-D4_kJ_per_mol": 32.5}, "rates": [{"celsius": 25, "barrier_by_ωB97M-V_kJ_per_mol": 36.9, "log10_of_the_rate_per_second_with_1_mol_per_L_of_etchant_with_its_parts_together": {"ωB97M-V": 6.3, "PBE0-D3(BJ)": 7.5, "r²SCAN-D4": 7.1, "LC-ωPBE-D3(BJ)": 6.9, "ωB97M-V in C-PCM": 5.4}}, {"celsius": 80, "barrier_by_ωB97M-V_kJ_per_mol": 37.9, "log10_of_the_rate_per_second_with_1_mol_per_L_of_etchant_with_its_parts_together": {"ωB97M-V": 7.3, "PBE0-D3(BJ)": 8.2, "r²SCAN-D4": 7.9, "LC-ωPBE-D3(BJ)": 7.7, "ωB97M-V in C-PCM": 6.5}}], "net_reaction": {"about": "That bond's reaction with the neutral reagent, between separate molecules in the continuum with no explicit water, each at 1 mol/L but for water, which is pure. The form of [OH][Ga]([OH])(<-[OH2])[O][In]([OH])([OH])<-[OH2] that is used has OH(Ga) and OH(Ga)(In) in place of the named form's O(Ga)(In) and OH₂(Ga), since none was found that is clearly lower by ωB97M-V. Against eight measured equilibria, ωB97M-V's net reactions are 28 kJ/mol (109%) too favourable for the four in which HF replaces a borate's OH, and 6 (47%) off on average for the rest.", "smiles": "Cl + [OH][Ga]([OH])(<-[OH2])[O][In]([OH])([OH])<-[OH2] >> [OH][Ga]([OH])([OH])<-[OH2] + [OH][In]([OH])(<-[OH2])[Cl]", "free_energy_at_25_C_kJ_per_mol": {"ωB97M-V": -56.2, "PBE0-D3(BJ)": -56.2, "r²SCAN-D4": -50.2, "LC-ωPBE-D3(BJ)": -53.2, "CCSD(T)": -58.1, "ωB97M-V in C-PCM": -47.0}, "energy_without_thermal_terms_by_ωB97M-V_kJ_per_mol": -33.6}, "other_saddles_or_held_points": {"about": "These are the structures' own B3LYP-D4 energies, with no thermal terms, above the reactants' complex. None is on the paths above.", "list": [{"between": ["the products' complex", "an intermediate with the bond whole, and a new group other than water on the metal"], "is_a_saddle": true, "energy_kJ_per_mol": 27.2, "changing_bonds_ang": ["O–In 3.15"]}, {"between": ["intermediate 1", "an intermediate with the bond whole, and a new group other than water on the metal"], "is_a_saddle": true, "energy_kJ_per_mol": 31.0, "changing_bonds_ang": ["O–In 2.47", "O–H 1.20", "O–H 1.07", "O–H 1.22", "O–H 1.43"]}]}, "starts_in_the_search": 11754, "series": ["In(OH)₂(H₂O) bound to a metal through O, in which what changes is the group that leaves", "In(OH)₂(H₂O)–OGa(OH)₂(H₂O) with each etchant"], "structures_ang": {"the separate cluster": ["O -1.987 -0.583 0.917", "Ga -0.627 -1.515 0.079", "O 0.881 -1.516 1.182", "O -0.945 -3.170 -0.645", "O -0.030 -0.272 -1.271", "In 0.489 1.699 -0.593", "O 1.682 2.751 -1.837", "O -1.184 2.180 0.454", "O 1.909 0.827 0.859", "H -1.589 1.315 0.685", "H 0.701 -1.820 2.084", "H -1.794 -3.199 -1.111", "H 0.607 -0.650 -1.900", "H 1.179 3.491 -2.214", "H -2.852 -0.763 0.518", "H 1.988 1.332 1.686", "H 1.570 -0.108 1.108"], "the reactants' complex": ["O -1.348 -1.918 0.790", "Ga -0.836 -1.808 -1.009", "O -0.299 -3.345 -1.846", "O -2.175 -0.893 -1.927", "O 0.493 -0.464 -0.870", "In 0.150 1.472 0.049", "O 1.627 0.740 1.598", "O -1.441 0.636 1.400", "O 1.912 2.068 -1.269", "Cl 3.665 -0.350 -0.542", "O -1.384 1.595 -1.603", "O 0.732 -1.597 2.517", "O -0.172 3.376 0.757", "H -2.074 -2.533 0.970", "H 0.298 -3.865 -1.288", "H 1.274 -0.106 2.009", "H -2.245 -1.159 -2.855", "H 2.434 0.442 1.110", "H -2.310 1.035 1.232", "H 2.630 1.387 -1.161", "H 2.310 2.918 -1.013", "H -1.775 0.680 -1.793", "H -2.129 2.178 -1.385", "H -1.546 -0.353 1.243", "H -0.042 -1.808 1.934", "H 0.375 -1.578 3.418", "H 0.444 3.990 0.331", "H 1.432 -0.738 -0.795"], "saddle 1": ["O -1.141 -3.003 1.968", "Ga -0.003 -1.818 1.159", "O 0.835 -0.570 2.275", "O 1.185 -2.614 -0.026", "O -0.890 -0.661 -0.066", "In 0.061 0.902 -1.189", "O -0.769 2.434 0.290", "O -0.822 -0.143 -3.131", "O 1.658 -0.684 -1.755", "Cl -2.852 1.545 -1.720", "O 1.712 1.116 0.413", "O -0.766 1.525 2.794", "O 0.781 2.423 -2.364", "H -1.563 -2.612 2.748", "H 1.392 -0.952 2.969", "H -1.699 2.504 -0.005", "H 1.950 -3.017 0.410", "H -0.800 2.098 1.236", "H -1.746 0.182 -3.057", "H 1.564 -1.485 -1.149", "H 1.559 -1.017 -2.661", "H 2.566 0.816 0.065", "H 1.514 0.516 1.190", "H -0.877 -1.109 -3.037", "H -0.201 0.712 2.705", "H -1.640 1.202 3.058", "H 0.791 2.131 -3.288", "H -1.801 -0.423 0.169"], "intermediate 1": ["O 0.149 -3.182 2.127", "Ga -0.066 -2.187 0.604", "O 0.851 -2.898 -0.852", "O -1.816 -1.772 0.082", "O 0.644 -0.429 0.679", "In 0.688 0.956 -1.046", "O -0.834 2.179 0.074", "O 1.818 -0.760 -2.005", "O -1.203 -0.062 -1.826", "Cl 0.696 2.296 -3.125", "O -2.641 0.555 1.212", "O 1.001 3.357 1.684", "O 2.318 1.902 -0.103", "H -0.454 -2.898 2.830", "H 1.519 -3.551 -0.594", "H -1.503 1.597 0.537", "H -2.403 -2.531 -0.049", "H -0.335 2.665 0.782", "H 1.706 -0.812 -2.968", "H -1.046 -0.523 -2.666", "H -1.541 -0.760 -1.187", "H -2.536 0.499 2.174", "H -2.400 -0.345 0.872", "H 1.497 -1.647 -1.631", "H 1.615 2.839 1.080", "H 1.115 2.967 2.564", "H 2.770 2.490 -0.727", "H 0.390 0.054 1.480"], "saddle 2": ["O -0.135 0.223 2.795", "Ga 0.911 -1.087 1.945", "O 2.574 -0.264 1.667", "O 0.984 -2.711 2.815", "O -0.018 -1.274 0.349", "In 0.078 1.386 -0.914", "O -2.632 -1.031 0.178", "O -0.889 1.834 0.988", "O 0.943 -0.160 -2.010", "Cl 0.085 3.533 -2.032", "O 2.002 1.731 0.163", "O -0.991 -0.556 -3.809", "O -1.945 0.767 -1.637", "H 0.301 0.636 3.554", "H -0.593 1.209 1.765", "H -1.654 -1.222 0.273", "H 1.471 -2.649 3.650", "H -2.327 0.093 -0.998", "H 3.239 -0.864 1.297", "H 1.867 0.041 -2.221", "H -0.161 -0.519 -3.258", "H 1.988 2.512 0.740", "H 2.288 0.942 0.754", "H -1.858 1.770 0.936", "H 0.517 -1.269 -0.468", "H -1.223 -1.496 -3.864", "H -1.798 0.272 -2.487", "H -3.026 -1.845 -0.171"], "the products' complex": ["O -0.006 -2.100 -0.244", "Ga 1.737 -1.753 0.385", "O 2.593 -3.382 0.511", "O 2.555 -0.475 -0.711", "O 1.599 -0.753 1.954", "In -0.669 1.952 -0.276", "O -2.292 -1.224 0.909", "O 1.576 1.880 -0.272", "O -0.600 0.087 -1.573", "Cl -0.866 3.992 1.121", "O -0.509 0.719 1.564", "O -0.951 2.896 -2.113", "O -2.874 1.286 -0.078", "H -0.053 -2.905 -0.781", "H 1.967 2.500 -0.909", "H -2.738 -1.840 1.508", "H 0.357 0.217 1.723", "H -1.517 -1.706 0.518", "H 0.052 0.185 -2.285", "H -0.374 -0.778 -1.110", "H -3.332 1.342 -0.932", "H -1.197 0.010 1.550", "H 2.521 -0.716 -1.649", "H 1.966 0.960 -0.486", "H 3.526 -3.276 0.747", "H -0.988 3.854 -1.974", "H -2.889 0.331 0.177", "H 1.406 -1.303 2.728"]}, "run_times": ["search by a learned potential (OrbMol-v2) plus a model of solvation (28 atoms): 658 s on 32 vCPUs (AMD EPYC).", "convergence of saddles, with the descents to their ends, by B3LYP-D4 in C-PCM water, in PySCF, 5 runs (28 atoms): 674 to 1,146 s each on 16 vCPUs (AMD EPYC, Intel Xeon).", "relaxation of the lowest candidates by B3LYP-D4 in C-PCM water, in PySCF, 4 runs (28 atoms): 280 to 1,032 s each on 16 vCPUs (AMD EPYC, Intel Xeon).", "search by a learned potential (OrbMol-v2) plus a model of solvation, 8 runs (11 to 28 atoms): 79 to 1,717 s each on 16 vCPUs (AMD EPYC, Intel Xeon).", "vibrations by B3LYP-D4 in C-PCM water, in PySCF, 5 runs (28 atoms): 616 to 1,046 s each on 32 vCPUs (AMD EPYC, Intel Xeon).", "def2-TZVPD single points in PySCF, in four functionals in SMD water, and in ωB97M-V also in C-PCM and a vacuum, 9 runs (28 atoms): 645 to 1,137 s each on 8 vCPUs (AMD EPYC, Intel Xeon).", "relaxation of the lowest candidates by B3LYP-D4 in C-PCM water, in PySCF, 6 runs (17 atoms): 57 to 318 s each on 8 vCPUs (AMD EPYC, Intel Xeon).", "vibrations by B3LYP-D4 in C-PCM water, in PySCF, 3 runs (17 atoms): 321 to 349 s each on 16 vCPUs (AMD EPYC, Intel Xeon).", "def2-TZVPD single points in PySCF, in four functionals in SMD water, and in ωB97M-V also in C-PCM and a vacuum, 7 runs (2 to 17 atoms): 9 to 508 s each on 4 vCPUs (AMD EPYC).", "relaxation of the lowest candidates by B3LYP-D4 in C-PCM water, in PySCF, 4 runs (2 to 11 atoms): 16 to 324 s each on 4 vCPUs (AMD EPYC).", "vibrations by B3LYP-D4 in C-PCM water, in PySCF, 4 runs (2 to 11 atoms): 7 to 170 s each on 4 vCPUs (AMD EPYC).", "search by a learned potential (OrbMol-v2) plus a model of solvation, 3 runs (2 to 10 atoms): 9 to 236 s each on 4 vCPUs (AMD EPYC)."]}